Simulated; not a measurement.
{"title": "Infrared bands before and after a step. SiH₃CH₃(g) → SiH₂CH₃* + H*, at neighbouring atoms of two dimers in one row (bare Si and bare Ge) on Si(001)-2×1", "sort": "dissociative adsorption", "process": "epitaxy on Si from the vapour, or its doping, pretreatment or contamination", "equation": "SiH₃CH₃(g) → SiH₂CH₃* + H*", "surface": "Si(001)-2×1: rows of dimers, eight to a cell. It is clean. The site is neighbouring atoms of two dimers in one row (Si and Ge), which are bare. In the equation, * marks a group on the surface.", "molecules": ["methylsilane"], "series": [{"series": "dissociative adsorption, as the site's atoms change (reaction: SiH₃CH₃(g) → SiH₂CH₃* + H*; crystal: Si; face: (001)-2×1; cover of the other sites: none; site: neighbouring atoms of two dimers in one row)", "what_changes": "the site's atoms", "here": "at neighbouring atoms of two dimers in one row (bare Si and bare Ge)"}, {"series": "dissociative adsorption, as the reaction changes (crystal: Si; face: (001)-2×1; cover of the other sites: none; at neighbouring atoms of two dimers in one row (bare Si and bare Ge))", "what_changes": "the reaction", "here": "SiH₃CH₃(g) → SiH₂CH₃* + H*"}, {"series": "dissociative adsorption, as the site changes (reaction: SiH₃CH₃(g) → SiH₂CH₃* + H*; crystal: Si; face: (001)-2×1; cover of the other sites: none; site's atoms: Si and Ge)", "what_changes": "the site", "here": "at neighbouring atoms of two dimers in one row (bare Si and bare Ge)"}], "method": {"structures": "The slab has 7 atomic layers, and was built at the bulk's r²SCAN+rVV10 lattice constants. Its lowest two layers are held, as is the underside's ending of H. The top's reconstruction and cover were chosen, and weren't tested against others. A learned potential (or in a few steps a rule) proposed the step's product, and r²SCAN+rVV10 in our DFT code relaxed it and the surface before the step. Lower forms may exist. The periodic cell is 15.37 by 15.37 Å at 90°, with about 10 Å of vacuum along z. For this record each method relaxed all but the 64 held atoms again, in that same cell, by our quasi-Newton optimiser on VASP's forces, to 0.015 eV/Å unless a doubt says otherwise.", "dft": "Plane-wave PAW DFT in VASP 6.6.1, with a cutoff of 520 eV, the single k-point (0.25, 0.25), Gaussian smearing of 0.02 eV, a dipole correction, and no spin unless a note says so. A value is r²SCAN+rVV10's unless it names another method.", "vibrations": "Each method's force constants are from central differences of its forces, at ±0.03 Å, or ±0.015 Å for an H on C, N, O, F or another H. Only the atoms whose positions are listed move: the added and the reacting groups, some other groups whose bond to H the step stretches, shortens or turns, and some of the atoms that hold them. The others are held in place, and atoms that a translation of the slab relates share their constants.", "bands": "A band gathers nearby modes with one assignment, and gives their summed intensity and their mean wavenumber, weighted by the intensities of r²SCAN+rVV10's modes. Another method's modes, and those with every moving H replaced by D, are matched by overlap, and left out where that is poor. Modes under 300 cm⁻¹ aren't given, nor the slab's own, nor most that are dark because like groups move out of phase. A band's coupling is the kinetic energy that the held neighbours would have as free masses, as a share of its own. It's stated from 4%, where the band is less sure, and the band is left out from 8%, or from 30% for a ligand's own motion. Some that are given still lie among the slab's own phonons, and would mix with them.", "assignments": "Our code makes the assignments, by each bond's share of the potential energy and the bends' kinetic energies. Shares are rough for bends, and for bonds in a ring or a bridge, so a name with a share under half is unsure too. “On” lists a group's bonded neighbours, and a dash says nothing of a bond's order. Symmetric and antisymmetric compare a bridge's bonds to like atoms, and otherwise the like bonds of the atom that is named first. A force constant is the Cartesian one between the bond's two atoms, along the bond, and not a valence one.", "intensities": "An intensity is the usual double-harmonic one, per mole of cells, for only the named directions of the field. The normal one is from the slope of the whole cell's dipole, so it includes the slab's screening, and is that for a field in the vacuum. That slope is found from the forces in fields of ±0.1 V/Å. No in-plane one is given for a structure with spin, a gap under 0.5 eV or Born charges that failed our checks, where a band that looks weak may be strong for a field along the surface.", "anharmonicity": "“With anharmonicity” is an estimate for stretches of H, which takes each bond as a Morse oscillator whose exponent is from DFT's forces at ±0.06 Å, with one exponent for all of a carbon's H. It's rough for hydrogen-bonded groups."}, "known_errors": ["Against 31 measured bands of groups on semiconductors, r²SCAN+rVV10's wavenumbers (with anharmonicity for stretches of H, and otherwise harmonic) are a median 0.6% off, or 12 cm⁻¹, with 12 too high. 30 are within 6%, and the worst is 7% off. Of 23 differences of 20 cm⁻¹ or more between like bands, 23 have the right sign, and their median error is 30%. That passed our marks, which were a median of 2.5%, nine in ten within 6%, four signs in five, and differences to 50%.", "Intensities weren't checked on surfaces. In 21 measured bands of 8 small gases, r²SCAN+rVV10's are a median 18% off, and lie between 0.7 and 1.6 times the measured ones, which are themselves unsure by 10 to 20%.", "On 10 structures, letting one more shell of atoms move moved the bands above 1200 cm⁻¹ by a median of under 0.1% (at most 0.9%), and moved or split the lower ones by a median 0.7% (at most 7.4%). The former's intensities of over 10 km/mol changed by a median of under 1% (at most 87%).", "On 10 structures, a cutoff of 800 eV with finer grids (or on a metal a finer k-mesh and semicore shells) moved the bands above 1200 cm⁻¹ by a median 0.4% (at most 0.9%), and moved or split the lower ones by a median 0.2% (at most 2.1%). The former's intensities of over 10 km/mol changed by a median 3% (at most 25%).", "Wavenumbers are unscaled, and are for this one structure at rest, with its periodic images moving in phase. Overtones, Fermi resonances, line widths, temperature, other conformers and sites, and coupling to groups that are held are all left out."], "after_the_step": {"moving_atoms": "GeSi₂CH₆", "modes_given": "19 of 30", "bands": [{"assignment": "antisymmetric C–H stretch of CH₃ on Si", "at": "C146", "modes": 2, "harmonic_per_cm": {"r²SCAN+rVV10": 3102, "rev-vdW-DF2": 3008, "PBEsol": 3035}, "range_per_cm": [3091, 3103], "with_anharmonicity_per_cm": 2973, "harmonic_with_D_per_cm": 2294, "normal_intensity_km_per_mol": {"r²SCAN+rVV10": 1.0, "rev-vdW-DF2": 1.0, "PBEsol": 0.1}, "bond_Å": {"r²SCAN+rVV10": 1.094, "rev-vdW-DF2": 1.103, "PBEsol": 1.104}, "force_constant_eV_per_Å2": 30.2}, {"assignment": "symmetric C–H stretch of CH₃ on Si", "at": "C146", "modes": 1, "harmonic_per_cm": {"r²SCAN+rVV10": 3007, "rev-vdW-DF2": 2921, "PBEsol": 2939}, "with_anharmonicity_per_cm": 2878, "harmonic_with_D_per_cm": 2158, "normal_intensity_km_per_mol": {"r²SCAN+rVV10": 0.2, "rev-vdW-DF2": 0.1, "PBEsol": 0.1}, "bond_Å": {"r²SCAN+rVV10": 1.094, "rev-vdW-DF2": 1.104, "PBEsol": 1.104}, "force_constant_eV_per_Å2": 30.1}, {"assignment": "antisymmetric Si–H stretch of SiH₂ on C and Ge", "at": "Si145", "modes": 1, "harmonic_per_cm": {"r²SCAN+rVV10": 2214, "rev-vdW-DF2": 2144, "PBEsol": 2150}, "with_anharmonicity_per_cm": 2138, "harmonic_with_D_per_cm": 1600, "normal_intensity_km_per_mol": {"r²SCAN+rVV10": 3.4, "rev-vdW-DF2": 3.5, "PBEsol": 1.7}, "bond_Å": {"r²SCAN+rVV10": 1.484, "rev-vdW-DF2": 1.496, "PBEsol": 1.499}, "force_constant_eV_per_Å2": 16.7}, {"assignment": "symmetric Si–H stretch of SiH₂ on C and Ge", "at": "Si145", "modes": 1, "harmonic_per_cm": {"r²SCAN+rVV10": 2201, "rev-vdW-DF2": 2129, "PBEsol": 2135}, "with_anharmonicity_per_cm": 2124, "harmonic_with_D_per_cm": 1575, "normal_intensity_km_per_mol": {"r²SCAN+rVV10": 29, "rev-vdW-DF2": 28, "PBEsol": 24}, "bond_Å": {"r²SCAN+rVV10": 1.485, "rev-vdW-DF2": 1.497, "PBEsol": 1.499}, "force_constant_eV_per_Å2": 16.6}, {"assignment": "Si–H stretch of SiH on three Si", "at": "Si11", "modes": 1, "harmonic_per_cm": {"r²SCAN+rVV10": 2144, "rev-vdW-DF2": 2062, "PBEsol": 2077}, "with_anharmonicity_per_cm": 2063, "harmonic_with_D_per_cm": 1542, "normal_intensity_km_per_mol": {"r²SCAN+rVV10": 11, "rev-vdW-DF2": 12, "PBEsol": 9.7}, "bond_Å": {"r²SCAN+rVV10": 1.494, "rev-vdW-DF2": 1.509, "PBEsol": 1.509}, "force_constant_eV_per_Å2": 15.9}, {"assignment": "antisymmetric deformation of CH₃ on Si", "at": "C146", "modes": 2, "harmonic_per_cm": {"r²SCAN+rVV10": 1435, "rev-vdW-DF2": 1396, "PBEsol": 1371}, "range_per_cm": [1432, 1439], "harmonic_with_D_per_cm": 1036, "normal_intensity_km_per_mol": {"r²SCAN+rVV10": 0.1, "rev-vdW-DF2": 0.1, "PBEsol": 0.1}}, {"assignment": "umbrella of CH₃ on Si", "at": "C146", "modes": 1, "harmonic_per_cm": {"r²SCAN+rVV10": 1258, "rev-vdW-DF2": 1230, "PBEsol": 1204}, "harmonic_with_D_per_cm": 987, "normal_intensity_km_per_mol": {"r²SCAN+rVV10": 2.1, "rev-vdW-DF2": 2.2, "PBEsol": 1.7}}, {"assignment": "scissor of SiH₂ on C and Ge", "at": "Si145", "modes": 1, "harmonic_per_cm": {"r²SCAN+rVV10": 936, "rev-vdW-DF2": 904, "PBEsol": 887}, "harmonic_with_D_per_cm": 687, "normal_intensity_km_per_mol": {"r²SCAN+rVV10": 19, "rev-vdW-DF2": 17, "PBEsol": 12}}, {"assignment": "rock of CH₃ on Si", "at": "C146", "share_percent": 70, "mixed_with": "twist of SiH₂ on C and Ge (20%)", "modes": 1, "harmonic_per_cm": {"r²SCAN+rVV10": 889, "rev-vdW-DF2": 864, "PBEsol": 849}, "harmonic_with_D_per_cm": 688, "normal_intensity_km_per_mol": {"r²SCAN+rVV10": 0.0, "rev-vdW-DF2": 0.0, "PBEsol": 0.1}}, {"assignment": "rock of CH₃ on Si", "at": "C146", "share_percent": 56, "mixed_with": "wag of SiH₂ on C and Ge (39%)", "modes": 1, "harmonic_per_cm": {"r²SCAN+rVV10": 853, "rev-vdW-DF2": 827, "PBEsol": 811}, "harmonic_with_D_per_cm": 666, "normal_intensity_km_per_mol": {"r²SCAN+rVV10": 97, "rev-vdW-DF2": 88, "PBEsol": 91}}, {"assignment": "Si–C stretch of CH₃ on Si", "at": "C146", "share_percent": 78, "mixed_with": "wag of SiH₂ on C and Ge (17%)", "modes": 1, "harmonic_per_cm": {"r²SCAN+rVV10": 707, "rev-vdW-DF2": 683, "PBEsol": 692}, "harmonic_with_D_per_cm": 630, "normal_intensity_km_per_mol": {"r²SCAN+rVV10": 6.5, "rev-vdW-DF2": 7.4, "PBEsol": 5.6}, "bond_Å": {"r²SCAN+rVV10": 1.871, "rev-vdW-DF2": 1.883, "PBEsol": 1.875}, "force_constant_eV_per_Å2": 14.1}, {"assignment": "wag of SiH₂ on C and Ge", "at": "Si145", "share_percent": 42, "mixed_with": "rock of CH₃ on Si (37%); Si–C stretch of CH₃ on Si (20%)", "modes": 1, "harmonic_per_cm": {"r²SCAN+rVV10": 668, "rev-vdW-DF2": 645, "PBEsol": 636}, "harmonic_with_D_per_cm": 492, "normal_intensity_km_per_mol": {"r²SCAN+rVV10": 4.6, "rev-vdW-DF2": 6.1, "PBEsol": 7.3}}, {"assignment": "bend of SiH on three Si", "at": "Si11", "modes": 2, "harmonic_per_cm": {"r²SCAN+rVV10": 625, "rev-vdW-DF2": 597, "PBEsol": 586}, "range_per_cm": [620, 632], "harmonic_with_D_per_cm": 459, "normal_intensity_km_per_mol": {"r²SCAN+rVV10": 0.1, "rev-vdW-DF2": 0.1, "PBEsol": 0.1}}, {"assignment": "twist of SiH₂ on C and Ge", "at": "Si145", "share_percent": 75, "mixed_with": "rock of CH₃ on Si (23%)", "modes": 1, "harmonic_per_cm": {"r²SCAN+rVV10": 606, "rev-vdW-DF2": 582, "PBEsol": 573}, "harmonic_with_D_per_cm": 434, "normal_intensity_km_per_mol": {"r²SCAN+rVV10": 0.0, "rev-vdW-DF2": 0.0, "PBEsol": 0.0}}, {"assignment": "rock of SiH₂ on C and Ge", "at": "Si145", "mixed_with": "rock of CH₃ on Si (17%)", "modes": 1, "harmonic_per_cm": {"r²SCAN+rVV10": 449, "rev-vdW-DF2": 430, "PBEsol": 420}, "harmonic_with_D_per_cm": 338, "normal_intensity_km_per_mol": {"r²SCAN+rVV10": 0.0, "rev-vdW-DF2": 0.0, "PBEsol": 0.0}}, {"assignment": "Ge–Si stretch of SiH₂ on C and Ge", "at": "Si145", "modes": 1, "harmonic_per_cm": {"r²SCAN+rVV10": 349, "rev-vdW-DF2": 337, "PBEsol": 339}, "harmonic_with_D_per_cm": 335, "normal_intensity_km_per_mol": {"r²SCAN+rVV10": 0.3, "rev-vdW-DF2": 0.2, "PBEsol": 0.1}, "bond_Å": {"r²SCAN+rVV10": 2.375, "rev-vdW-DF2": 2.389, "PBEsol": 2.378}, "force_constant_eV_per_Å2": 8.4}], "agreement": "rev-vdW-DF2's wavenumbers lie a mean 3.3% below r²SCAN+rVV10's, and it agrees on the order of 18 of 18 pairs of bands 20 to 200 cm⁻¹ apart. PBEsol's wavenumbers lie a mean 4.0% below r²SCAN+rVV10's, and it agrees on the order of 18 of 18 pairs of bands 20 to 200 cm⁻¹ apart.", "positions_Å": "Si11 8.44 7.66 13.76; Ge15 8.36 11.52 13.77; Si145 7.56 11.60 16.00; C146 5.70 11.50 15.92; H147 5.38 10.57 15.44; H148 5.26 11.52 16.93; H149 5.29 12.34 15.36; H150 7.80 7.69 15.11; H151 8.01 12.88 16.61; H152 8.14 10.47 16.76"}, "difference_spectrum": {"about": "r²SCAN+rVV10's harmonic spectrum of the moving groups alone, after the step less before, for a field along the normal, with Gaussian lines 20 cm⁻¹ wide at half height. These are its largest peaks above 1000 cm⁻¹ that come from the bands given, each as the km/mol of one line of the same height. A band that only shifts makes a loss beside a gain, though one of the two can be too low or too weak to be listed. Gases aren't included. Nor are any groups that were held, whose intensities can change by as much or more, as an adsorbate screens or turns them.", "peaks": [{"per_cm": 2201, "gain": 30, "mostly": "symmetric Si–H stretch of SiH₂ on C and Ge"}, {"per_cm": 2144, "gain": 11, "mostly": "Si–H stretch of SiH on three Si"}, {"per_cm": 1258, "gain": 2.1, "mostly": "umbrella of CH₃ on Si"}]}, "notes": ["No bands were calculated before the step, where the reacting site has only bare atoms."], "run_times": ["r²SCAN+rVV10 relaxation in VASP, after a rough warm-up in PBEsol (152 atoms): 1,792 s on 32 vCPUs (Intel Xeon).", "r²SCAN+rVV10 force constants and dipole derivatives by finite differences in VASP, after a rough warm-up in PBEsol, 3 runs (152 atoms): 6,771 to 11,789 s each on 32 vCPUs (AMD EPYC).", "r²SCAN+rVV10 forces in two fields along the normal in VASP, after a rough warm-up in PBEsol (152 atoms): 1,203 s on 32 vCPUs (AMD EPYC).", "rev-vdW-DF2 relaxation in VASP, after a rough warm-up in PBEsol (152 atoms): 1,913 s on 16 vCPUs (Intel Xeon).", "rev-vdW-DF2 force constants and dipole derivatives by finite differences in VASP, after a rough warm-up in PBEsol, 2 runs (152 atoms): 6,772 to 11,021 s each on 16 vCPUs (AMD EPYC).", "rev-vdW-DF2 forces in two fields along the normal in VASP, after a rough warm-up in PBEsol (152 atoms): 1,234 s on 16 vCPUs (AMD EPYC).", "PBEsol relaxation in VASP, after a rough warm-up in PBEsol (152 atoms): 958 s on 16 vCPUs (AMD EPYC).", "PBEsol force constants and dipole derivatives by finite differences in VASP, after a rough warm-up in PBEsol, 2 runs (152 atoms): 4,996 to 6,156 s each on 16 vCPUs (AMD EPYC).", "PBEsol forces in two fields along the normal in VASP, after a rough warm-up in PBEsol (152 atoms): 704 s on 16 vCPUs (Intel Xeon)."]}